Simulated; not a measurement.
{"formula": "CaTi5O11", "space_group": "Pnma", "property": "electronic permittivity and Born charges", "method": {"name": "HSE06 perturbation theory, with the ions held, on the structure from r²SCAN", "program": "dft", "known_error": "In our tests of HSE06 on 19 crystals without moments, the electronic permittivity was typically 2% from the measured one, and at worst 35% too low."}, "notes": ["Those differ slightly, which adds to the error of any difference between the runs, and can by itself fail a check.", "The indices and the reflectance, at normal incidence, hold well below the gap and above the vibrations, and the polarisability is by Clausius and Mossotti's relation. A single permittivity is a mean over directions, and the single index and the reflectance follow from the mean electronic permittivity. The principal indices are listed lowest first, and the birefringence is their spread.", "Tensors have x along a and y in the plane of a and b, and a Born tensor is that of the atom at its site's listed position, with a row for each direction of the field. An element's sites are numbered in the structure's order.", "The structure's stability wasn't tested in HSE06.", "The remaining notes are on the crystal's structure and ground state.", "In a wide-gap oxide of Ti, V, Nb, Ta, Mo or W, the gap in r²SCAN is typically 0 to 15% below the measured edge of absorption, by our tests."], "caution": "Some of these results are doubtful; see the notes after them.", "values": {"electronic_permittivity": 4.76, "refractive_index": 2.18, "principal_refractive_indices": [2.167, 2.173, 2.202], "birefringence": 0.035, "reflectance_below_the_gap": 0.138, "electronic_polarisability_Å3_per_formula_unit": 26.8, "electronic_permittivity_tensor": [[4.72, 0, 0], [0, 4.7, 0], [0, 0, 4.85]], "born_charges_e": [{"site": "Ca", "mean": 2.48, "tensor": [[2.54, 0, -0.01], [0, 2.69, 0], [0.13, 0, 2.21]]}, {"site": "Ti1", "mean": 6.34, "tensor": [[5.24, 0, -0.43], [0, 6.27, 0], [-0.26, 0, 7.49]]}, {"site": "Ti2", "mean": 5.42, "tensor": [[5.27, -0.16, 0], [0.12, 5.39, 0.01], [-0.05, -0.04, 5.6]]}, {"site": "Ti3", "mean": 5.53, "tensor": [[6.04, -0.12, 0], [0.27, 5.28, -0.01], [-0.04, -0.08, 5.27]]}, {"site": "O1", "mean": -3.05, "tensor": [[-1.54, 0, 0.33], [0, -1.42, 0], [0.26, 0, -6.2]]}, {"site": "O2", "mean": -2.59, "tensor": [[-1.86, 0.95, 0.03], [0.93, -4.27, -0.03], [0.05, 0.01, -1.63]]}, {"site": "O3", "mean": -2.89, "tensor": [[-5.21, -0.08, -0.01], [0.02, -2.45, 0], [0.07, -0.01, -1.0]]}, {"site": "O4", "mean": -2.88, "tensor": [[-2.85, 0.05, 0.01], [0.06, -1.14, 0], [0.01, 0.01, -4.63]]}, {"site": "O5", "mean": -2.65, "tensor": [[-2.23, 1.2, -0.08], [1.33, -4.68, 0.11], [-0.1, 0.17, -1.02]]}, {"site": "O6", "mean": -2.84, "tensor": [[-2.29, -0.03, 0], [0.1, -1.9, 0], [0, 0, -4.33]]}]}, "structure": {"cell": {"a": 12.047, "b": 17.791, "c": 3.767}, "sites": [["Ca", "4c", 0.1191, 0.25, 0.0066], ["Ti", "4c", 0.4067, 0.25, 0.9729], ["Ti", "8d", 0.0668, 0.0775, 0.5004], ["Ti", "8d", 0.2283, 0.5752, 0.5007], ["O", "4c", 0.4235, 0.25, 0.5015], ["O", "8d", 0.0456, 0.1779, 0.5013], ["O", "8d", 0.0793, 0.5452, 0.5003], ["O", "8d", 0.1063, 0.0765, 0.0007], ["O", "8d", 0.2097, 0.675, 0.4993], ["O", "8d", 0.2403, 0.0544, 0.5006]], "relaxed_in": "r²SCAN", "starting_structure": "a calculated one from the Materials Cloud three-dimensional crystals database, as copied in the data set Massive Atomic Diversity"}, "ground_state": {"method": "r²SCAN", "program": "dft", "energy_above_hull_meV_per_atom": 1, "magnetic_order": "none"}, "notes_on_the_results": {"notes": ["The field's k-mesh was a little too coarse. So HSE06's response is corrected by two thirds of the change that r²SCAN shows from that mesh to a converged one, since HSE06's electronic permittivity changed by about that share in our tests. Uncorrected, the mean electronic permittivity is 4.70."]}, "run_times": {"this_property": ["HSE06 single point (68 atoms, 4 k-points): 45 s on 16 vCPUs (AMD EPYC).", "HSE06 DFPT permittivity and Born charges with their ground state (68 atoms, 4 k-points): 25 min on 32 vCPUs (AMD EPYC).", "r²SCAN DFPT permittivity and Born charges with their ground state (68 atoms, 4 k-points): 4.5 min on 16 vCPUs (AMD EPYC).", "r²SCAN DFPT permittivity and Born charges with their ground state (68 atoms, 12 k-points, further k-points of its own for the field's response): 2.3 min on 16 vCPUs (AMD EPYC).", "Together these used 16 vCPU-hours."]}}